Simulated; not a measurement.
{"series": "Core levels after adsorption of the compounds MMe3 on Ru(0001), with a quarter layer of O in hcp hollows (2×2)", "what_changes": "the central atom M", "about": "These values are gathered from the members' own records, and the series may have further members that aren't given here. A pair of members is compared in the methods that have both. The methods disagree on it if two put it in opposite orders, each by more than any stated margin, and it's otherwise too close to tell if one is within that margin. Signs are counted likewise. A percentage is null where the mean size is within the margin. Agreement between methods doesn't show that they're right.", "quantities": [{"quantity": "shift of the named atom's line from the free molecule's, in eV", "methods_and_checks": ["Plane-wave PAW DFT in VASP 6.6.1, as the difference of total energies with and without a core hole, corrected on a surface for the hole's periodic images. Each functional takes the same structure, which r²SCAN+rVV10 in our DFT code relaxed, mostly from a learned potential's proposal. Each element's binding energies are tied to one measured line, so the functionals' agreement on their size shows little, and it's their changes between members that test them. The runs have a frozen core, and on our test molecules r²SCAN's 2p shifts of Al, Si, P and S were on average 6 to 7% larger than all-electron PySCF's, by up to 0.6 eV, and some metals' were off by as large a share or more. A small shift whose initial- and final-state parts nearly cancel can be off by a larger one. A member with unlike atoms of an element gives the sort that its note names. Unless the quantity names an element, that atom can be of another element from one member to the next, as the one that binds comes first. Outside metals each face has its own zero, its vacuum level, so a change of binding energy between faces includes that of their potentials, and spectra wouldn't show it as it stands. Members can differ in their site and coverage, and their own records have the known errors."], "members": [{"member": "BMe3", "note": "1s of B in BMe3, bonded to 3 C, and to O of the surface; counted from free BMe3's B bonded to 3 C; its sort is unchecked against measurements", "r²SCAN": -2.57, "RPBE": -2.65, "PBEsol": -2.5}, {"member": "AlMe3", "note": "2p3/2 of Al in AlMe3, bonded to 2 C, and to O and Ru of the surface; counted from free AlMe3's Al bonded to 3 C; its own record has a doubt; its sort is unchecked against measurements", "r²SCAN": -0.72, "RPBE": -0.85, "PBEsol": -0.71}, {"member": "GaMe3", "note": "2p3/2 of Ga in GaMe3, bonded to 3 C, and to O of the surface; counted from free GaMe3's Ga bonded to 3 C; its sort is unchecked against measurements", "r²SCAN": -1.99, "RPBE": -2.05, "PBEsol": -1.94}, {"member": "InMe3", "note": "3d5/2 of In in InMe3, bonded to 3 C, and to 3 Ru of the surface; counted from free InMe3's In bonded to 3 C; its sort is unchecked against measurements", "r²SCAN": -2.25, "RPBE": -2.31, "PBEsol": -2.15}], "agreement": {"margin": 0.1, "all methods": {"on_each_member's_sign": {"agree": 4, "disagree": 0}, "on_each_pair's_order": {"agree": 6, "disagree": 0}}, "RPBE against r²SCAN": {"on_each_member's_sign": {"agree": 4, "disagree": 0}, "on_each_pair's_order": {"agree": 6, "disagree": 0}, "mean_difference": -0.0825, "mean_absolute_difference_as_percent_of_the_mean_size": 4.4, "mean_absolute_difference_in_changes_between_members_as_percent_of_their_mean_size": 4.0}, "PBEsol against r²SCAN": {"on_each_member's_sign": {"agree": 4, "disagree": 0}, "on_each_pair's_order": {"agree": 6, "disagree": 0}, "mean_difference": 0.0575, "mean_absolute_difference_as_percent_of_the_mean_size": 3.1, "mean_absolute_difference_in_changes_between_members_as_percent_of_their_mean_size": 5.0}}}, {"quantity": "C 1s binding energy from the Fermi level, in eV", "methods_and_checks": ["Plane-wave PAW DFT in VASP 6.6.1, as the difference of total energies with and without a core hole, corrected on a surface for the hole's periodic images. Each functional takes the same structure, which r²SCAN+rVV10 in our DFT code relaxed, mostly from a learned potential's proposal. Each element's binding energies are tied to one measured line, so the functionals' agreement on their size shows little, and it's their changes between members that test them. The runs have a frozen core, and on our test molecules r²SCAN's 2p shifts of Al, Si, P and S were on average 6 to 7% larger than all-electron PySCF's, by up to 0.6 eV, and some metals' were off by as large a share or more. A small shift whose initial- and final-state parts nearly cancel can be off by a larger one. A member with unlike atoms of an element gives the sort that its note names. Unless the quantity names an element, that atom can be of another element from one member to the next, as the one that binds comes first. Outside metals each face has its own zero, its vacuum level, so a change of binding energy between faces includes that of their potentials, and spectra wouldn't show it as it stands. Members can differ in their site and coverage, and their own records have the known errors."], "members": [{"member": "BMe3", "note": "1s of C in BMe3, bonded to 3 H and B; the mean of 2 at 282.48 and 1 at 282.67 in r²SCAN; its sort is unchecked against measurements", "r²SCAN": 282.54, "RPBE": 282.64, "PBEsol": 282.56}, {"member": "AlMe3", "note": "1s of C in AlMe3, bonded to 3 H, and to Ru of the surface; its own record has a doubt; its sort is unchecked against measurements", "r²SCAN": 283.71, "RPBE": 283.78, "PBEsol": 283.81}, {"member": "GaMe3", "note": "1s of C in GaMe3, bonded to 3 H and Ga; the mean of 2 at 282.84 and 1 at 282.79 in r²SCAN; its sort is unchecked against measurements", "r²SCAN": 282.82, "RPBE": 282.92, "PBEsol": 282.87}, {"member": "InMe3", "note": "1s of C in InMe3, bonded to 3 H and In; its sort is unchecked against measurements", "r²SCAN": 282.54, "RPBE": 282.61, "PBEsol": 282.63}], "agreement": {"margin": 0.1, "all methods": {"on_each_member's_sign": {"agree": 4, "disagree": 0}, "on_each_pair's_order": {"agree": 5, "disagree": 0, "too_close_to_tell": 1}}, "RPBE against r²SCAN": {"on_each_member's_sign": {"agree": 4, "disagree": 0}, "on_each_pair's_order": {"agree": 5, "disagree": 0, "too_close_to_tell": 1}, "mean_difference": 0.085, "mean_absolute_difference_as_percent_of_the_mean_size": 0.0, "mean_absolute_difference_in_changes_between_members_as_percent_of_their_mean_size": 3.2}, "PBEsol against r²SCAN": {"on_each_member's_sign": {"agree": 4, "disagree": 0}, "on_each_pair's_order": {"agree": 5, "disagree": 0, "too_close_to_tell": 1}, "mean_difference": 0.065, "mean_absolute_difference_as_percent_of_the_mean_size": 0.0, "mean_absolute_difference_in_changes_between_members_as_percent_of_their_mean_size": 7.4}}}, {"quantity": "shift from the substrate's own line, of a surface atom that the species has changed, in eV", "methods_and_checks": ["Plane-wave PAW DFT in VASP 6.6.1, as the difference of total energies with and without a core hole, corrected on a surface for the hole's periodic images. Each functional takes the same structure, which r²SCAN+rVV10 in our DFT code relaxed, mostly from a learned potential's proposal. Each element's binding energies are tied to one measured line, so the functionals' agreement on their size shows little, and it's their changes between members that test them. The runs have a frozen core, and on our test molecules r²SCAN's 2p shifts of Al, Si, P and S were on average 6 to 7% larger than all-electron PySCF's, by up to 0.6 eV, and some metals' were off by as large a share or more. A small shift whose initial- and final-state parts nearly cancel can be off by a larger one. A member with unlike atoms of an element gives the sort that its note names. Unless the quantity names an element, that atom can be of another element from one member to the next, as the one that binds comes first. Outside metals each face has its own zero, its vacuum level, so a change of binding energy between faces includes that of their potentials, and spectra wouldn't show it as it stands. Members can differ in their site and coverage, and their own records have the known errors."], "members": [{"member": "AlMe3", "note": "3d5/2 of surface Ru bonded to O and 9 Ru, and to C of the species; its own record has a doubt; its sort is unchecked against measurements", "r²SCAN": 0.09, "RPBE": 0.08, "PBEsol": 0.07}, {"member": "GaMe3", "note": "3d5/2 of surface Ru bonded to H and 9 Ru; its sort is unchecked against measurements", "r²SCAN": -0.41, "RPBE": -0.38, "PBEsol": -0.35}, {"member": "InMe3", "note": "3d5/2 of surface Ru bonded to O and 9 Ru, and to In of the species; its sort is unchecked against measurements", "r²SCAN": 0.07, "RPBE": 0.06, "PBEsol": 0.07}], "agreement": {"margin": 0.1, "all methods": {"on_each_member's_sign": {"agree": 1, "disagree": 0, "too_close_to_tell": 2}, "on_each_pair's_order": {"agree": 2, "disagree": 0, "too_close_to_tell": 1}}, "RPBE against r²SCAN": {"on_each_member's_sign": {"agree": 1, "disagree": 0, "too_close_to_tell": 2}, "on_each_pair's_order": {"agree": 2, "disagree": 0, "too_close_to_tell": 1}, "mean_difference": 0.00333, "mean_absolute_difference_as_percent_of_the_mean_size": 8.8, "mean_absolute_difference_in_changes_between_members_as_percent_of_their_mean_size": 8.0}, "PBEsol against r²SCAN": {"on_each_member's_sign": {"agree": 1, "disagree": 0, "too_close_to_tell": 2}, "on_each_pair's_order": {"agree": 2, "disagree": 0, "too_close_to_tell": 1}, "mean_difference": 0.0133, "mean_absolute_difference_as_percent_of_the_mean_size": 14.0, "mean_absolute_difference_in_changes_between_members_as_percent_of_their_mean_size": 16.0}}}]}